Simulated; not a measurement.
{"formula": "NiF2", "space_group": "P4_2/mnm", "property": "electronic permittivity and Born charges", "method": {"name": "HSE06 perturbation theory, with the ions held, on the structure from r²SCAN+U (U = 2.4 eV on Ni), in its magnetic order and averaged over that order's domains", "program": "dft", "known_error": "In our tests of HSE06 on 15 magnetic insulators, beside four in which it gave no value or didn't finish, the electronic permittivity was typically 6% from the measured one, and no crystal's mean error was much over 10%, except in two compounds of Eu, whose values were 20 and 51% too high."}, "notes": ["The indices and the reflectance, at normal incidence, hold well below the gap and above the vibrations, and the polarisability is by Clausius and Mossotti's relation. A single permittivity is a mean over directions, and the single index and the reflectance follow from the mean electronic permittivity. The principal indices are listed lowest first, and the birefringence is their spread.", "Tensors have x along a and y in the plane of a and b, and a Born tensor is that of the atom at its site's listed position, with a row for each direction of the field.", "The structure's stability wasn't tested in HSE06.", "The remaining notes are on the crystal's structure and ground state.", "In our tests on five chlorides and bromides, the gap in r²SCAN with a U was up to 1.5 eV too narrow. We have tested no fluoride, whose gap may be several eV too narrow.", "r²SCAN+U can choose the wrong magnetic order, or give one to a crystal that really has none."], "values": {"electronic_permittivity": 2.45, "refractive_index": 1.57, "principal_refractive_indices": [1.556, 1.556, 1.589], "birefringence": 0.033, "reflectance_below_the_gap": 0.049, "electronic_polarisability_Å3_per_formula_unit": 2.6, "electronic_permittivity_tensor": [[2.42, 0, 0], [0, 2.42, 0], [0, 0, 2.52]], "born_charges_e": [{"site": "Ni", "mean": 2.16, "tensor": [[2.09, 0.18, 0], [0.18, 2.09, 0], [0, 0, 2.32]]}, {"site": "F", "mean": -1.08, "tensor": [[-1.04, -0.45, 0], [-0.45, -1.04, 0], [0, 0, -1.16]]}]}, "measured": ["Measured: refractive index 1.56."], "structure": {"cell": {"a": 4.663, "c": 3.073}, "sites": [["Ni", "2a", 0, 0, 0], ["F", "4f", 0.303, 0.303, 0]], "relaxed_in": "r²SCAN+U (U = 2.4 eV on Ni)", "starting_structure": "a calculated one from the Materials Project"}, "ground_state": {"method": "r²SCAN+U", "program": "dft", "energy_above_hull_meV_per_atom": 0, "magnetic_order": "antiferromagnetic"}, "notes_on_the_results": {"notes": ["The remaining notes are on the crystal's structure and ground state.", "The crystal's relaxation began in space group Pnnm with 6 atoms in the primitive cell, and ended within 0.03 Å of the higher symmetry of space group P4_2/mnm."]}, "run_times": {"this_property": ["HSE06 single point (6 atoms, 48 k-points, spin-polarised): 8 s on 16 vCPUs (AMD EPYC).", "HSE06 DFPT permittivity and Born charges with their ground state (6 atoms, 48 k-points, 192-point k-mesh for the field's response in a reduced basis, 768-point k-mesh for the sum of the electric susceptibility, 36-point k-mesh for the exact exchange in that response, spin-polarised): 18 min on 16 vCPUs (AMD EPYC).", "Together these used 4.7 vCPU-hours."]}}